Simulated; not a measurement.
{"formula": "RbSnIO6", "space_group": "P6_322", "property": "lattice thermal conductivity", "of": {"temperature_K": 600}, "method": {"name": "the phonons' Boltzmann equation with three-phonon, four-phonon and isotope scattering, and wave-like tunnelling between branches, on forces from r²SCAN", "program": "The DFT code, phono3py 4.13 and FourPhonon 1.3, with our own scripts for the force constants", "known_error": "In our test of r²SCAN near 300 K on 44 crystals that are bonded in three dimensions, it lay typically 13% above single crystals' measured values and 50% above polycrystals', and one in ten was off by a factor of 2."}, "notes": ["The crystal is taken as perfectly ordered, and any mixing of its elements on one kind of site, as in a solid solution, would usually lower the conductivity, and greatly if their masses differ widely.", "The conductivity is a mean over directions, for the perfect lattice as it is at 0 K, whether or not that survives to this temperature.", "The force constants were fitted to the forces in 78 randomly displaced supercells, with Born charges found by perturbation theory with r²SCAN.", "The strongest bonds set the cubic forces' share, which says little of a loosely held atom.", "The carriers' medians are weighted by the heat that each mode carries, and that of the free path needn't be the product of the other two. These medians follow whichever modes still carry the heat, so more scattering can raise them.", "The carriers' speed along a direction is only its part that way, and the figures that name no direction are of the mean.", "Branches are counted from the lowest at each wavevector.", "The phonons' mesh has 405 wavevectors, and a listed mode's share of the heat is that of all its equivalent wavevectors together. The modes nearest Γ also stand for the longer waves that the mesh misses, so their shares, and those of the lowest frequencies, depend on the mesh. The four-phonon rates are sampled at random, so the lifetime and share of a mode that is scattered mostly that way can be far off.", "Tunnelling between branches is in the conductivity, and is left out of the shares of the heat and of the medians.", "Wavevectors q are in the reciprocal axes of the conventional cell.", "The values leave out spin–orbit coupling.", "The remaining notes are on the crystal's structure and ground state.", "The gap in r²SCAN is typically 20 to 30% too narrow, by our tests."], "caution": "Some of these results are doubtful; see the notes after them.", "values": {"conductivity_W_per_m_K": 2.3, "conductivity_by_axis_W_per_m_K": {"a": 3.1, "b": 3.1, "c": 0.63}, "isotopically_pure_conductivity_W_per_m_K": 2.3, "conductivity_in_100_nm_grains_W_per_m_K": 1.9, "conductivity_by_axis_within_one_100_nm_grain_W_per_m_K": {"a": 2.6, "b": 2.6, "c": 0.56}, "frequency_below_which_heat_is_carried_in_100_nm_grains_cm-1": {"50%": 72, "90%": 241}, "percent_of_heat_by_the_lowest_three_branches_in_100_nm_grains": 25, "lattice_thermal_diffusivity_mm2_per_s": 1.0, "isochoric_heat_capacity_MJ_per_m3_K": 2.22, "heat_carriers": {"median_free_path_nm": 8.7, "median_speed_km_per_s": 2.4, "median_lifetime_ps": 4.2, "percent_of_heat_capacity_that_carries_half_the_heat": 2.3}, "heat_carriers_along_the_best_direction": {"median_speed_km_per_s": 2.2, "median_lifetime_ps": 4.0, "percent_of_heat_capacity_that_carries_half_the_heat": 1.2}, "heat_carriers_along_the_worst_direction": {"median_speed_km_per_s": 1.3, "median_lifetime_ps": 5.4, "percent_of_heat_capacity_that_carries_half_the_heat": 0.43}, "frequency_below_which_heat_is_carried_cm-1": {"50%": 58, "90%": 212}, "percent_of_heat_by_frequency_cm-1": {"0 to 50": 35, "50 to 100": 36, "100 to 150": 11, "150 to 200": 7, "200 to 250": 4, "250 to 300": 4, "over 300": 4}, "percent_of_heat_by_branch": {"1": 6, "2": 16, "3": 7, "4": 19, "5": 5, "6": 8, "7 to 54": 40}, "modes_that_carry_the_most_heat": [{"branch": 4, "at": "q = (1/9, 0, 0)", "equivalent_wavevectors": 6, "frequency_cm-1": 46, "speed_km_per_s": 5.1, "lifetime_ps": 14, "percent_of_heat": 7.1}, {"branch": 2, "at": "q = (1/9, 0, 0)", "equivalent_wavevectors": 6, "frequency_cm-1": 22, "speed_km_per_s": 2.5, "lifetime_ps": 47, "percent_of_heat": 6.0}, {"branch": 4, "at": "q = (1/9, 0, 1/5)", "equivalent_wavevectors": 12, "frequency_cm-1": 47, "speed_km_per_s": 4.9, "lifetime_ps": 7.2, "percent_of_heat": 5.4}, {"branch": 2, "at": "q = (1/9, 0, 1/5)", "equivalent_wavevectors": 12, "frequency_cm-1": 24, "speed_km_per_s": 2.4, "lifetime_ps": 12, "percent_of_heat": 2.2}, {"branch": 5, "at": "q = (1/9, 0, 2/5)", "equivalent_wavevectors": 12, "frequency_cm-1": 50, "speed_km_per_s": 4.4, "lifetime_ps": 4.4, "percent_of_heat": 2.1}, {"branch": 6, "at": "q = (1/9, 0, 0)", "equivalent_wavevectors": 6, "frequency_cm-1": 57, "speed_km_per_s": 4.5, "lifetime_ps": 8.9, "percent_of_heat": 2.0}, {"branch": 6, "at": "q = (1/9, 0, 2/5)", "equivalent_wavevectors": 12, "frequency_cm-1": 55, "speed_km_per_s": 3.8, "lifetime_ps": 5.3, "percent_of_heat": 1.6}, {"branch": 2, "at": "q = (1/9, 1/9, 1/5)", "equivalent_wavevectors": 12, "frequency_cm-1": 39, "speed_km_per_s": 2.4, "lifetime_ps": 9.7, "percent_of_heat": 1.4}], "heat_capacity_weighted_anharmonic_linewidth_percent_of_frequency": 3.0, "cubic_forces_at_classical_thermal_displacements_percent_of_harmonic": 19, "four_phonon_percent_of_heat_carrying_phonons_scattering": 17, "tunnelling_percent_of_conductivity": 10}, "structure": {"cell": {"a": 5.306, "c": 12.652}, "sites": [["Rb", "2a", 0, 0, 0], ["Sn", "2c", "1/3", "2/3", 0.25], ["I", "2d", "1/3", "2/3", 0.75], ["O", "12i", 0.0254, 0.3944, 0.8364]], "relaxed_in": "r²SCAN", "starting_structure": "a calculated one from the Materials Project"}, "ground_state": {"method": "r²SCAN", "program": "dft", "energy_above_hull_meV_per_atom": 38, "magnetic_order": "none"}, "notes_on_the_results": {"notes": ["The conductivity would be 23% higher without four-phonon scattering, and 2% lower in the relaxation-time approximation.", "Our own correction for the longest sound waves, which phono3py's mesh samples poorly, gives 9% of the conductivity.", "The grains' walls are taken to scatter every phonon. The conductivity in grains includes 0.23 W/(m K) of tunnelling, which was calculated again with the walls' scattering added to the modes' widths. The values by axis within one grain include tunnelling.", "Tunnelling isn't calculated again for the mean values without four-phonon scattering and with one isotope of each element, but is held at 0.23 W/(m K).", "By the fitted force constants, the lowest optical mode at Γ is 33 cm⁻¹, moving the atoms mostly perpendicular to c, with 37% of its kinetic energy on I, 35% on Sn and 28% on O; and the lowest mode of the waves that double the cell, at A, is 21 cm⁻¹, moving the atoms mostly perpendicular to c, with 32% of its kinetic energy on I, 29% on Sn, 24% on O and 14% on Rb. Under 40 cm⁻¹ the fit can be off by tens of cm⁻¹, and can hide a weak instability. A mode can be low because its atoms are heavy, so these shares needn't show which atom is held most loosely.", "A separate calculation of its harmonic spectrum, by frozen waves, found no imaginary mode at its own wavevectors."]}, "run_times": {"this_property": ["Drawing of randomly displaced supercells: 2 s on 4 vCPUs (AMD EPYC).", "r²SCAN single point, 66 runs: from 7 s (90 atoms, 2 k-points) to 20 s (90 atoms, 2×2×2 k-mesh) on 16 vCPUs, summing to 12 min.", "r²SCAN single point, 16 runs (54 atoms): from 12 s (3 k-points) to 24 s (4 k-points) on 4 vCPUs (AMD EPYC), summing to 4.8 min.", "r²SCAN DFPT permittivity and Born charges with their ground state (18 atoms, 50 k-points, further k-points of its own for the field's response): 33 s on 4 vCPUs (Intel Xeon 6975P-C).", "phono3py and FourPhonon, phonon Boltzmann transport with three-phonon scattering and randomly sampled four-phonon processes, after a fit of force constants to given forces (18 atoms, 405 three-phonon q-points): 3.6 min on 16 vCPUs (AMD EPYC).", "Together these used 4.5 vCPU-hours."]}}